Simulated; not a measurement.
{"formula": "K3PbPu3S8", "space_group": "R-3m", "property": "plasma frequency and Fermi velocity", "method": {"name": "r²SCAN+rVV10", "program": "The DFT code and BoltzTraP2 26.3.1", "known_error": "In our tests on 28 metals, its plasma frequencies missed the measured ones by 13% in the median and were mostly too high, most of all in the magnets Fe and FeSn, at 1.7 and 2.6 times the measured."}, "notes": ["BoltzTraP2 interpolated the bands from 366 irreducible k-points. The sums over the Fermi surface are at 300 K, without spin–orbit coupling, averaged over magnetic domains. The plasma frequency is Drude's, unscreened. All electrons are taken to have one mean free path λ, which isn't calculated. Correlations that make electrons heavier are left out.", "In reality an actinide's 5f bands are much changed by spin–orbit coupling and by correlation, which are left out, so these figures are only a rough guide wherever those bands reach the Fermi level.", "These are the figures of the magnetic order that is given, and can change much with that order.", "The remaining notes are on the crystal's structure and ground state.", "A partly filled 5f shell has several states in r²SCAN, and a calculation can end in one that is up to 0.1 eV per atom above the lowest, with another gap and another ranking of the magnetic orders.", "r²SCAN puts the filled 5f levels of plutonium too high and the empty ones too low, which can close a gap, and then makes its magnetic order unreliable.", "r²SCAN+rVV10 can give a metal moments that are too large, or that the real one lacks, and can choose the wrong order."], "caution": "Some of these results are doubtful; see the notes after them.", "values": {"plasma_frequency_eV": 0.33, "rms_fermi_velocity_1e5_m_per_s": 0.33, "resistivity_times_mean_free_path_1e-16_ohm_m2": 187, "lowest_plasma_frequency_eV": 0.02, "highest_plasma_frequency_eV": 0.4, "resistivity_times_mean_free_path_along_best_axis_1e-16_ohm_m2": 125, "resistivity_times_mean_free_path_along_worst_axis_1e-16_ohm_m2": null, "spin_polarisation_of_current_percent": 56}, "structure": {"cell": {"a": 8.201, "c": 21.528}, "sites": [["K", "9d", 0.5, 0, 0.5], ["Pb", "3a", 0, 0, 0], ["Pu", "9e", 0.5, 0, 0], ["S", "6c", 0, 0, 0.2655], ["S", "18h", 0.1549, 0.8451, 0.5985]], "relaxed_in": "r²SCAN+rVV10", "starting_structure": "a calculated one from the Alexandria database"}, "ground_state": {"method": "r²SCAN+rVV10", "program": "dft", "energy_above_hull_meV_per_atom": 44, "magnetic_order": "ferrimagnetic", "kind_of_order_is_decided_in_this_method": false}, "notes_on_the_results": {"notes": ["The plasma frequency is 0.40 eV in the ab plane and 0.02 along c, with a root mean square of 0.33.", "The resistivity times λ is 125 × 10⁻¹⁶ Ω m² in the ab plane and 13000 along c, with a harmonic mean of 187. A product of over 999 isn't given as a value, since it is only rough, and the k-mesh's noise can make it far too low.", "The mean plasma frequency is 0.29 eV for the majority spin and 0.15 eV for the minority spin, which add in squares. In these sums the two spins have 0.59 and 0.44 states per eV and atom, with root-mean-square velocities of 0.39 and 0.24 × 10⁵ m/s. With one relaxation time, the current's spin polarisation is 56%, in favour of the majority spin.", "A plasma frequency under 0.2 eV may be mostly the k-mesh's noise.", "The remaining notes are on the crystal's structure and ground state.", "The ground state's moments on plutonium are the spins alone, without the orbital moments that spin–orbit coupling brings. The real moments on plutonium, and their order, may be quite different, or they may vanish.", "The magnetic order is undecided, since the lowest states are too close to rank with confidence.", "In its magnetic order, a distortion shifts atoms by up to 0.01 Å, which is averaged out in the structure that is given."]}, "run_times": {"this_property": ["r²SCAN+rVV10 single point with band energies, 5 runs (15 atoms, 6×6×6 k-mesh, spin-polarised): from 4.4 min (bands at 150 k-points) to 8.9 min (bands at 366 k-points) on 16 vCPUs (Intel Xeon), summing to 34 min.", "BoltzTraP2, band interpolation and Boltzmann transport, 3 runs (15 atoms, 8 bands): from 2 s (56 irreducible k-points) to 3 s (150 irreducible k-points) on 4 vCPUs (AMD EPYC), summing to 7 s.", "Together these used 9.2 vCPU-hours."]}}